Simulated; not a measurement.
{"formula": "Sr3Ce2HfAs6", "space_group": "C2/m", "property": "band gap", "method": {"name": "HSE06, without phonons or spin–orbit coupling, but for the values that name the coupling", "program": "dft", "known_error": "In our three tests on gaps that end in an empty f level, HSE06 without spin–orbit coupling lay 0 to 1.1 eV above the measured optical gap."}, "notes": ["The change that spin–orbit coupling makes to the gap is from HSE06 made self-consistent with it.", "Coordinates of k are in the reciprocal axes of the conventional cell.", "The remaining notes are on the crystal's structure and ground state.", "r²SCAN leaves the 4f electron of trivalent Ce at the Fermi level, which can make an insulator a metal. A partly filled 4f shell has several states in r²SCAN, and a calculation can end in one that is up to 0.1 eV per atom above the lowest."], "caution": "The crystal's structure or ground state is in some doubt; see the notes after the results.", "structure": {"cell": {"a": 7.278, "b": 12.61, "c": 7.464, "beta": 109.02}, "sites": [["Sr", "2a", 0, 0, 0], ["Sr", "4g", 0, 0.331, 0], ["Ce", "4h", 0, 0.1663, 0.5], ["Hf", "2d", 0, 0.5, 0.5], ["As", "4i", 0.2535, 0, 0.7174], ["As", "8j", 0.2319, 0.3402, 0.7166]], "relaxed_in": "r²SCAN+rVV10", "starting_structure": "a calculated one from the Alexandria database"}, "values": {"band_gap_eV": 0.69, "gap_type": "indirect", "valence_top_at": "Γ", "conduction_bottom_at": "zone-boundary point k = (0, 1, 0)", "least_direct_gap_eV": 1.04, "least_direct_gap_at": "Γ", "band_gap_with_spin_orbit_eV": 0.64, "least_direct_gap_with_spin_orbit_eV": 0.87}, "ground_state": {"method": "r²SCAN+rVV10", "program": "dft", "energy_above_hull_meV_per_atom": 9, "band_gap_eV": 0.58, "band_gap_with_spin_orbit_eV": 0.53, "magnetic_order": "none"}, "notes_on_the_results": {"notes": ["The remaining notes are on the crystal's structure and ground state.", "Its Ce comes out tetravalent, with no moment, which is doubtful in a compound without N, O, F or Cl: in our tests Ce was trivalent in all 30 such compounds that had a gap and a measured structure, though most of their formulas ask for that. So the real crystal, if it exists, may have moments on Ce, and then a narrower gap or none, whatever the method's usual error."]}, "run_times": {"this_property": ["HSE06 single point with band energies, 2 runs (12 atoms): 56 s (18 k-points, bands at 2 k-points) and 3.9 min (60 k-points, bands at 7 k-points) on 16 vCPUs (AMD EPYC).", "HSE06+SOC single point with band energies (12 atoms, 18 k-points, bands at 2 k-points): 9.8 min on 32 vCPUs (Intel Xeon).", "Together these used 6.5 vCPU-hours."]}}